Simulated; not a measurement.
{"formula": "C10H12I2N2", "space_group": "P-1", "property": "spin–orbit splittings at the band edges", "method": {"name": "r²SCAN with spin–orbit coupling", "program": "dft", "known_error": "In our tests on 11 semiconductors with no atom heavier than tellurium, r²SCAN's split-off energies were typically 5% under the measured ones (in Carrier and Wei, arXiv:cond-mat/0403409), while its gaps are usually too narrow, and its spin splittings have had only one test against measurement (Sakano et al., arXiv:1205.3005)."}, "notes": ["The bands, and so the gap, were made self-consistent with spin–orbit coupling, with no atom moved.", "The crystal has an inversion, which with time reversal keeps every level twofold, so no band's spins are split.", "Coordinates of k are in the reciprocal axes of the conventional cell.", "The remaining notes are on the crystal's structure and ground state.", "In a crystal of molecules, the gap in r²SCAN+rVV10 was typically 35 to 45% narrower than by G₀W₀ in our tests.", "With spin–orbit coupling a gap in r²SCAN+rVV10 is usually too narrow, so it needn't be nearer the real one than the gap without."], "values": {"r²SCAN_gap_without_the_coupling_eV": 2.6, "r²SCAN_gap_with_the_coupling_eV": 2.39, "valence_top_at": "zone-boundary point k = (0, 0, 0.5)", "conduction_bottom_at": "near k = (0.42, −0.21, 0.42)", "valence_spin_splitting_meV": 0, "valence_spin_splitting_coefficient_α_eV_Å": 0, "conduction_spin_splitting_meV": 0, "conduction_spin_splitting_coefficient_α_eV_Å": 0}, "structure": {"cell": {"a": 7.161, "b": 9.048, "c": 10.871, "alpha": 68.06, "beta": 74.51, "gamma": 67.91}, "sites": [["C", "2i", 0.2351, 0.1628, 0.1956], ["C", "2i", 0.2401, 0.0813, 0.1105], ["C", "2i", 0.2491, 0.3281, 0.1486], ["C", "2i", 0.2573, 0.1594, 0.9715], ["C", "2i", 0.2529, 0.4098, 0.0067], ["C", "2i", 0.2515, 0.5785, 0.9512], ["C", "2i", 0.2509, 0.6662, 0.0299], ["C", "2i", 0.2598, 0.3218, 0.9213], ["C", "2i", 0.2614, 0.4223, 0.2242], ["C", "2i", 0.2599, 0.5857, 0.1673], ["H", "2i", 0.0862, 0.1398, 0.3922], ["H", "2i", 0.1836, 0.9606, 0.3561], ["H", "2i", 0.1628, 0.3148, 0.4277], ["H", "2i", 0.2276, 0.9556, 0.1524], ["H", "2i", 0.2487, 0.7958, 0.9855], ["H", "2i", 0.2502, 0.6376, 0.8441], ["H", "2i", 0.2627, 0.0934, 0.9048], ["H", "2i", 0.2646, 0.387, 0.8145], ["H", "2i", 0.2689, 0.6511, 0.2303], ["H", "2i", 0.3054, 0.4325, 0.4011], ["H", "2i", 0.3432, 0.0364, 0.3792], ["H", "2i", 0.4199, 0.243, 0.3794], ["N", "2i", 0.2108, 0.0717, 0.3385], ["N", "2i", 0.2894, 0.3469, 0.3657], ["I", "2i", 0.2177, 0.6508, 0.5277], ["I", "2i", 0.2739, 0.0059, 0.6737]], "relaxed_in": "r²SCAN+rVV10", "starting_structure": "a measured one from the Crystallography Open Database"}, "ground_state": {"method": "r²SCAN+rVV10", "program": "dft", "energy_above_hull_meV_per_atom": 164, "magnetic_order": "none"}, "notes_on_the_results": {"notes": ["Without the coupling, neither edge is a threefold level that lies clear of the other bands, so no split-off energy is given."]}, "run_times": {"this_property": ["r²SCAN single point, 2 runs (52 atoms): 9 s (18 k-points) and 34 s (72 k-points) on 16 vCPUs (Intel Xeon).", "r²SCAN single point with band energies, 3 runs (52 atoms, 18 k-points): from 23 s (bands at 54 k-points) to 38 s (bands at 94 k-points) on 16 vCPUs (Intel Xeon), summing to 84 s.", "r²SCAN+SOC single point with band energies (52 atoms, 18 k-points, with a search for the band edges over many further k-points): 27 s on 16 vCPUs (Intel Xeon).", "Together these used 41 vCPU-minutes."]}}